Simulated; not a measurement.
{"formula": "La2Mg4NiIr", "space_group": "Amm2", "property": "Mössbauer parameters", "of": {"nucleus": "193Ir"}, "method": {"name": "r²SCAN", "program": "dft", "known_error": "These runs use's own PAW data, which differ from the ground state's."}, "notes": ["Spin–orbit coupling is left out, which can move the gradients at and beside Ir. In our tests it moved some heavy elements' by next to nothing, and Bi's in Bi₂Se₃ by over half.", "Where the asymmetry is near 1, the signs and Vzz's axis say little."], "structure": {"cell": {"a": 8.42, "b": 4.181, "c": 10.279}, "sites": [["La", "2a", 0, 0, 0], ["La", "2b", 0.5, 0, 0.1245], ["Mg", "4c", 0.1935, 0, 0.7176], ["Mg", "4c", 0.3044, 0, 0.4034], ["Ni", "2a", 0, 0, 0.2858], ["Ir", "2b", 0.5, 0, 0.8352]], "relaxed_in": "r²SCAN", "starting_structure": "a calculated one from the Open Quantum Materials Database"}, "values": {"sites": {"Ir": {"isomer_shift_mm_per_s": 1.84, "quadrupole_splitting_mm_per_s": 4.98, "Vzz_1e21_V_per_m2": 28.2, "asymmetry": 0.97}}}, "ground_state": {"method": "r²SCAN", "program": "dft", "energy_above_hull_meV_per_atom": 1, "magnetic_order": "none"}, "notes_on_the_results": {"notes": ["The parameters are for atoms at rest. Velocities are for the γ ray of 73 keV. The splitting has the sign of eQVzz, for the ground level's tabulated quadrupole moment Q of +751 mb (Stone, IAEA, INDC(NDS)-0833, 2021).", "At Ir the asymmetry is so near 1 that the quadrupole splitting and Vzz have no sign.", "By Löwdin's projections in the DFT code, Ir's d orbitals hold 8.50 electrons, and dxy + dx²−y² − (dxz + dyz)/2 − dz² is −0.06, with z along the axis of Vzz. These counts move charge from anions to cations, so they compare only between sites with like neighbours, and to about 0.03 electron. A positive imbalance makes Vzz more positive, but uneven p orbitals, which aren't counted, often outweigh it.", "The isomer shift is against Ir metal, from the density at the nucleus by a straight line that is fitted to the measured shifts of 7 sites. So few sites make the known error itself unsure, and five of them are complex ions, which we calculated in salts of our own choice."]}, "run_times": {"this_property": ["r²SCAN single point with electric field gradients (8 atoms, 2,240 k-points): 6.1 min on 4 vCPUs (Intel Xeon).", "r²SCAN single point with electric field gradients on a coarser k-mesh as a check (8 atoms, 1,024 k-points): 2.4 min on 4 vCPUs (Intel Xeon).", "r²SCAN single point (8 atoms, 480 k-points): 43 s on 4 vCPUs (AMD EPYC).", "Together these used 37 vCPU-minutes."]}}